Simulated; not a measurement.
{"formula": "Rb3Sb2Br9", "space_group": "P-3m1", "property": "the gap in a hybrid that is tuned to an exact condition in this crystal", "method": {"name": "an optimally tuned hybrid, starting from the crystal as relaxed in r²SCAN+rVV10", "program": "Our DFT code; Quantum ESPRESSO 7.5 and the patched development version 8.0dev_s227 for the tuning; Wannier90 4.0.3", "run_in": "an optimally tuned hybrid with spin–orbit coupling", "in_general": "It is a PBE-based variant of Wing et al.'s hybrid (arXiv:2012.03278). Exact exchange has a share 1/ε∞ at long range. At short range it is tuned until removing an electron from a valence Wannier function costs its level's depth. Elements beyond Ni bring spin–orbit coupling. On 16 simple solids' measured cells, ours missed measured gaps by 0.13 eV on average, 0.4 at worst, allowing for omitted zero-point motion. Quantum ESPRESSO gives the energies, Wannier90 the function, pydefect the images' term and our DFT code the bands. Our own scripts find the share and the function's level and spread, and take spin–orbit coupling and off-mesh edges from a simpler hybrid.", "caveats": ["With r²SCAN's permittivity in place of a hybrid's, this version's gaps lay 0.1 eV under the published method's on average in 16 solids, and 0.3 eV under at most."]}, "notes": ["The crystal as relaxed in r²SCAN+rVV10 was calculated, with no atom moved, in a hybrid based on PBE whose share of exact exchange changes smoothly with the distance between electrons, from one value to another, and is half-way at 1.3 Å. That distance, set by a range parameter of 0.2 per bohr, is held fixed. Quantum ESPRESSO and Wannier90 tuned the share, and our DFT code gave the bands.", "The share at short range was tuned on a Wannier function of the topmost isolated valence bands (27 per formula unit), the one whose mean level was highest in a first trial. Its centre is at Br, and its spread is 1.77 Å²."], "values": {"band_gap_by_the_optimally_tuned_hybrid_in_eV": 2.97, "excess_of_the_least_direct_gap_over_the_band_gap_by_the_optimally_tuned_hybrid_in_eV": 0.05, "tuned_share_of_exact_exchange_at_short_range_in_%": 40.6, "spread_of_the_Wannier_function_that_it's_tuned_on_in_Å²": 1.77}, "structure": {"cell": {"a": 7.736, "c": 9.597}, "sites": [["Rb", "1a", 0, 0, 0], ["Rb", "2d", "1/3", "2/3", 0.3329], ["Sb", "2d", "1/3", "2/3", 0.8072], ["Br", "3e", 0.5, 0, 0], ["Br", "6i", 0.1658, 0.8342, 0.6582]], "relaxed_in": "r²SCAN+rVV10", "starting_structure": "a calculated one from the Materials Project"}, "notes_on_the_results": {"notes": ["At long range the share is 23.5%, the inverse of the electronic permittivity, which by perturbation theory in r²SCAN is 4.26, the mean of the principal values 4.22, 4.28 and 4.28.", "In exact theory, taking an electron out of the highest filled level costs just that level's depth. A solid's bands are too spread out to show whether a hybrid obeys this, so it is asked of the function. In a cell of 42 atoms, with 0.43 eV added for the hole's periodic images, taking the electron out cost 0.28 eV more than the depth at a share of 29%, and 0.01 eV more than the depth at a share of 40%. A straight line through those gives the tuned share, 40.6%. An error of a tenth in the images' term would move that by 1.8 points.", "Band gap in the tuned hybrid, with spin–orbit coupling: 2.97 eV, indirect, from Γ to A. The least direct gap is 3.02 eV, at Γ. Without the coupling the band gap is 3.13 eV, and direct. The change that the coupling makes was found on a coarser k-mesh."]}, "run_times": {"this_calculation": ["Our DFT code, r²SCAN DFPT permittivity and Born charges with their ground state (14 atoms, 36 k-points, further k-points of its own for the field's response): 12 s on 16 vCPUs (AMD EPYC).", "pydefect, image-charge correction: 2 s on 4 vCPUs (AMD EPYC).", "Our DFT code, PBE-based global hybrid single point with band energies, 2 runs (14 atoms): 56 s (9 k-points, bands at 3 k-points) and 70 s (18 k-points, bands at 2 k-points) on 16 vCPUs.", "Our DFT code, range-separated hybrid single point, 2 runs (14 atoms): 44 s (18 k-points) and 63 s (9 k-points) on 16 vCPUs.", "Our DFT code, r²SCAN+SOC single point with band energies (14 atoms, 18 k-points, with a search for the band edges over many further k-points): 7 s on 16 vCPUs (AMD EPYC).", "Our DFT code, PBE-based global hybrid+SOC single point with band energies (14 atoms, 9 k-points, bands at 2 k-points): 3.3 min on 16 vCPUs (AMD EPYC)."]}}